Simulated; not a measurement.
{"formula": "MgCdSnCl6", "space_group": "P-31c", "property": "relaxed structure and formation energy", "method": {"name": "r²SCAN+rVV10", "program": "dft"}, "notes": ["A learned potential took the relaxation's first steps, and DFT finished it. No distortion of lower symmetry was looked for, except any that an order of spins or orbitals brings, so the crystal may be unstable against one.", "The values with spin–orbit coupling rest on a further run, with no atom moved. All the others leave it out.", "The hull is built from a list of measured and predicted phases of these elements, in the same method. Most of those were relaxed by a learned potential and then loosely by DFT, which in a few left the potential's cell as it was.", "Through its 6 Cl, Mg shares edges with 3 Cd, and corners with 6 Sn. Through its 6 Cl, Cd shares edges with 3 Mg, and corners with 6 Sn. Through its 6 Cl, Sn shares corners with 6 Mg and 6 Cd.", "The formation energy is relative to hcp Mg, hcp Cd, grey Sn and Cl₂ molecules.", "Our list of phases has no other structure of this formula, so none was compared.", "The gap of a halide in r²SCAN+rVV10 is typically 25 to 35% too narrow, by our tests."], "structure": {"cell": {"a": 6.58, "c": 12.144}, "sites": [["Mg", "2c", "1/3", "2/3", 0.25], ["Cd", "2d", "2/3", "1/3", 0.25], ["Sn", "2b", 0, 0, 0], ["Cl", "12i", 0.0136, 0.3647, 0.1313]], "relaxed_in": "r²SCAN+rVV10", "before_relaxation": {"source": "a calculated one from the Alexandria database", "space_group": "P-31c", "cell": {"a": 6.672, "c": 12.387}, "sites": [["Mg", "2c", "1/3", "2/3", 0.25], ["Cd", "2d", "2/3", "1/3", 0.25], ["Sn", "2b", 0, 0, 0], ["Cl", "12i", 0.0146, 0.3631, 0.1329]]}}, "values": {"formation_energy_eV_per_atom": -1.594, "energy_above_hull_meV_per_atom": 31, "cohesive_energy_eV_per_atom": 3.2, "band_gap_eV": 3.45, "gap_is_direct": false, "least_direct_gap_eV": 3.53, "density_g_per_cm3": 3.41, "volume_Å3_per_atom": 25.3, "magnetic_order": "none", "formation_energy_with_spin_orbit_eV_per_atom": -1.589, "band_gap_with_spin_orbit_eV": 3.35, "least_direct_gap_with_spin_orbit_eV": 3.38, "dimensions_of_bonding": 3, "is_polar": false, "nearest_neighbours_Å": {"Mg–Cl": 2.5, "Cd–Cl": 2.62, "Sn–Cl": 2.85}, "neighbours": {"Mg": "6 Cl at 2.50 Å [MgCl₆ octahedron, angles 87 to 93°]", "Cd": "6 Cl at 2.62 Å [CdCl₆ octahedron, angles 82 to 93°]", "Sn": "6 Cl at 2.85 Å [SnCl₆ octahedron]", "Cl": "1 Mg at 2.50 Å, 1 Cd at 2.62 Å and 1 Sn at 2.85 Å"}, "shortest_distances_of_other_pairs_Å": {"Mg–Cd": 3.8}, "lowest_mixture_of_other_formulas": [{"formula": "CdCl2", "space_group": "R-3m", "share_of_atoms": 0.333, "formation_energy_eV_per_atom": -1.429, "structure_is_from": "the Materials Project"}, {"formula": "MgCl2", "space_group": "R-3m", "share_of_atoms": 0.333, "formation_energy_eV_per_atom": -2.229, "structure_is_from": "the Materials Project"}, {"formula": "SnCl2", "space_group": "Pnma", "share_of_atoms": 0.333, "formation_energy_eV_per_atom": -1.218, "structure_is_from": "the Materials Project"}], "energy_above_that_mixture_meV_per_atom": 31}, "notes_on_the_results": {"notes": ["No moments survive from a start with parallel spins.", "The band gap is indirect, from a point near k = (0.33, 0.33, 0.33) to M. The least direct gap lies at a point near k = (0.33, 0.33, 0.43). Here k is in the reciprocal axes of the conventional cell."], "on_the_method": {"known_error": "On compounds with a large volume per atom in our tests, it missed measured formation enthalpies by 0.06 eV per atom and volumes by 1.7% on average. Its competing phases and elements may have used any of our builds. Put on one zero, their energies agreed within 0.13 meV per atom in nine of ten, but about one magnetic run in fifty ended in another state."}}, "run_times": {"relaxation_and_ground_state": ["The learned potential PET-MAD, first guess at the structure, which DFT may not use (18 atoms): 14 s on 4 vCPUs (AMD EPYC).", "r²SCAN+rVV10 single point, 2 runs (18 atoms): 16 s (18 k-points) and 38 s (32 k-points, spin-polarised) on 4 vCPUs (Intel Xeon).", "r²SCAN+rVV10 single point (18 atoms, 108 k-points): 10 s on 16 vCPUs (Intel Xeon).", "r²SCAN+rVV10 relaxation (18 atoms, 32 k-points, 6 steps): 9 s on 16 vCPUs (Intel Xeon).", "r²SCAN+rVV10 single point with band energies, 4 runs (18 atoms, 32 k-points): from 8 s (bands at 15 k-points) to 16 s (bands at 31 k-points) on 16 vCPUs (Intel Xeon), summing to 45 s.", "r²SCAN+rVV10 single point with band energies (18 atoms, 32 k-points, bands at 11 k-points): 30 s on 4 vCPUs (Intel Xeon).", "r²SCAN+rVV10+SOC single point with band energies (18 atoms, 18 k-points, bands at 10 k-points): 14 s on 16 vCPUs (Intel Xeon).", "Together these used 27 vCPU-minutes."]}}